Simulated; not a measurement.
{"formula": "Mg2NiNb2O8", "space_group": "C2/c", "property": "lattice thermal conductivity", "of": {"temperature_K": 600}, "method": {"name": "the phonons' Boltzmann equation with three-phonon, four-phonon and isotope scattering but none by spins, and wave-like tunnelling between branches, on forces from r²SCAN+U", "program": "The DFT code, phono3py 4.13 and FourPhonon 1.3, with our own scripts for the force constants", "known_error": "In our test of r²SCAN near 300 K on 44 crystals that are bonded in three dimensions, it lay typically 13% above single crystals' measured values and 50% above polycrystals', and one in ten was off by a factor of 2. None of those was a metal or a magnet, or held hydrogen."}, "notes": ["The crystal is taken as perfectly ordered, and any mixing of its elements on one kind of site, as in a solid solution, would usually lower the conductivity, and greatly if their masses differ widely.", "The conductivity is a mean over directions, for the perfect lattice as it is at 0 K, whether or not that survives to this temperature.", "The force constants were fitted to the forces in 70 randomly displaced supercells, with Born charges found by perturbation theory with PBEsol+U, on the crystal as relaxed in that, with a U of 6.2 eV on Ni.", "The forces are those of the ferromagnetic state that was calculated, at 0 K. Heat that the spins carry is left out, and so is their scattering of phonons. That scattering would lower the lattice's part, above all where the spins are disordered. In our test at 300 K, MnF₂, MnO and MnTe, and NiO and Fe₂O₃ with a U, came out at 0.7 to 1.4 times their measured conductivities, but Cr₂O₃ at 3.4 times.", "The strongest bonds set the cubic forces' share, which says little of a loosely held atom.", "The carriers' medians are weighted by the heat that each mode carries, and that of the free path needn't be the product of the other two. These medians follow whichever modes still carry the heat, so more scattering can raise them.", "Branches are counted from the lowest at each wavevector.", "The phonons' mesh has 210 wavevectors, and a listed mode's share of the heat is that of all its equivalent wavevectors together. The modes nearest Γ also stand for the longer waves that the mesh misses, so their shares, and those of the lowest frequencies, depend on the mesh.", "Tunnelling between branches is in the conductivity, and is left out of the shares of the heat and of the medians.", "An element's sites are numbered in the order in which the structure lists them.", "The heat capacity and the diffusivity too are the vibrations' alone.", "Wavevectors q are in the reciprocal axes of the conventional cell.", "The remaining notes are on the crystal's structure and ground state.", "In our tests on oxides of divalent Mn or Ni, the gap in r²SCAN with a U was mostly too narrow, by up to 1.8 eV.", "r²SCAN+U can choose the wrong magnetic order, or give one to a crystal that really has none."], "caution": "The crystal's structure or ground state is in some doubt; see the notes after the results.", "structure": {"cell": {"a": 18.766, "b": 5.921, "c": 5.117, "beta": 90.69}, "sites": [["Mg", "8f", 0.2292, 0.1409, 0.253], ["Ni", "4e", 0, 0.1454, 0.25], ["Nb", "8f", 0.1141, 0.3297, 0.7551], ["O", "8f", 0.0581, 0.121, 0.9155], ["O", "8f", 0.0692, 0.3878, 0.4162], ["O", "8f", 0.1868, 0.3964, 0.0415], ["O", "8f", 0.19, 0.145, 0.6142]], "relaxed_in": "r²SCAN+U (U = 2.4 eV on Ni)", "starting_structure": "a calculated one from the Materials Project"}, "values": {"conductivity_W_per_m_K": 3.2, "conductivity_by_axis_W_per_m_K": {"a": 2.9, "b": 3.1, "c": 3.8}, "principal_conductivities_W_per_m_K": [2.8, 3.1, 3.8], "isotopically_pure_conductivity_W_per_m_K": 3.2, "conductivity_in_100_nm_grains_W_per_m_K": 2.8, "conductivity_by_axis_within_one_100_nm_grain_W_per_m_K": {"a": 2.3, "b": 2.8, "c": 3.3}, "frequency_below_which_heat_is_carried_in_100_nm_grains_cm-1": {"50%": 85, "90%": 371}, "percent_of_heat_by_the_lowest_three_branches_in_100_nm_grains": 61, "lattice_thermal_diffusivity_mm2_per_s": 0.93, "isochoric_heat_capacity_MJ_per_m3_K": 3.48, "heat_carriers": {"median_free_path_nm": 13, "median_speed_km_per_s": 3.3, "median_lifetime_ps": 3.8, "percent_of_heat_capacity_that_carries_half_the_heat": 0.66}, "frequency_below_which_heat_is_carried_cm-1": {"50%": 74, "90%": 319}, "percent_of_heat_by_frequency_cm-1": {"0 to 50": 29, "50 to 100": 37, "100 to 150": 13, "150 to 200": 5, "200 to 250": 3, "250 to 300": 2, "300 to 350": 2, "350 to 400": 2, "400 to 450": 2, "450 to 500": 1, "over 500": 5}, "percent_of_heat_by_branch": {"1": 24, "2": 25, "3": 19, "4": 4, "5": 4, "6": 2, "7 to 78": 23}, "modes_that_carry_the_most_heat": [{"branch": 3, "at": "q = (1/3, 0, 0)", "equivalent_wavevectors": 2, "frequency_cm-1": 42, "speed_km_per_s": 7.0, "lifetime_ps": 20, "percent_of_heat": 5.8}, {"branch": 1, "at": "q = (1/3, 0, 0)", "equivalent_wavevectors": 2, "frequency_cm-1": 20, "speed_km_per_s": 3.6, "lifetime_ps": 39, "percent_of_heat": 3.0}, {"branch": 3, "at": "q = (0, 0, 1/7)", "equivalent_wavevectors": 2, "frequency_cm-1": 69, "speed_km_per_s": 7.0, "lifetime_ps": 4.7, "percent_of_heat": 2.6}, {"branch": 2, "at": "q = (0, 0, 1/7)", "equivalent_wavevectors": 2, "frequency_cm-1": 38, "speed_km_per_s": 3.9, "lifetime_ps": 14, "percent_of_heat": 2.4}, {"branch": 2, "at": "q = (1/3, 1/5, 0)", "equivalent_wavevectors": 4, "frequency_cm-1": 48, "speed_km_per_s": 3.6, "lifetime_ps": 7.8, "percent_of_heat": 2.3}, {"branch": 1, "at": "q = (1/3, 0, −1/7)", "equivalent_wavevectors": 2, "frequency_cm-1": 40, "speed_km_per_s": 3.5, "lifetime_ps": 19, "percent_of_heat": 2.3}, {"branch": 1, "at": "q = (0, 0, 1/7)", "equivalent_wavevectors": 2, "frequency_cm-1": 31, "speed_km_per_s": 3.4, "lifetime_ps": 17, "percent_of_heat": 2.2}, {"branch": 2, "at": "q = (0, 1/5, 0)", "equivalent_wavevectors": 2, "frequency_cm-1": 45, "speed_km_per_s": 3.8, "lifetime_ps": 9.8, "percent_of_heat": 2.1}], "heat_capacity_weighted_anharmonic_linewidth_percent_of_frequency": 3.9, "cubic_forces_at_classical_thermal_displacements_percent_of_harmonic": 20, "four_phonon_percent_of_heat_carrying_phonons_scattering": 12, "tunnelling_percent_of_conductivity": 28}, "ground_state": {"method": "r²SCAN+U", "program": "dft", "energy_above_hull_meV_per_atom": 26, "magnetic_order": "ferromagnetic", "kind_of_order_is_decided_in_this_method": false}, "notes_on_the_results": {"notes": ["The direction of the lowest principal value lies 13° from the normal to b and c.", "The conductivity would be 10% higher without four-phonon scattering, and unchanged in the relaxation-time approximation.", "Our own correction for the longest sound waves, which phono3py's mesh samples poorly, gives 10% of the conductivity.", "The grains' walls are taken to scatter every phonon. The conductivity in grains includes 0.91 W/(m K) of tunnelling, which was calculated again with the walls' scattering added to the modes' widths. The values by axis within one grain include tunnelling.", "Tunnelling isn't calculated again for the mean values without four-phonon scattering and with one isotope of each element, but is held at 0.90 W/(m K).", "By the fitted force constants, the lowest optical mode at Γ is 108 cm⁻¹, with 48% of its kinetic energy on Nb, 27% on Mg, 13% on Ni and 12% on O; and the lowest mode of the waves that double the cell, at the zone-boundary point q = (1, 0, 0), is 54 cm⁻¹, moving the atoms mostly along c, with 49% of its kinetic energy on Nb, 25% on O (13% on O1) and 24% on Ni. A mode can be low because its atoms are heavy, so these shares needn't show which atom is held most loosely.", "A separate calculation of its harmonic spectrum, by frozen waves, found no imaginary mode at its own wavevectors.", "The remaining notes are on the crystal's structure and ground state.", "The magnetic order is undecided, since the lowest states are too close to rank with confidence."]}, "run_times": {"this_property": ["Drawing of randomly displaced supercells: 3 s on 4 vCPUs (Intel Xeon).", "r²SCAN+U single point, 52 runs (spin-polarised): from 30 s (78 atoms, 4 k-points) to 5.0 min (78 atoms, 12 k-points) on 4 vCPUs, summing to 1.7 h.", "r²SCAN+U single point, 4 runs (spin-polarised): from 3 s (78 atoms, 2×2×2 k-mesh) to 5 s (130 atoms, 4 k-points) on one H100 GPU, summing to 16 s.", "r²SCAN+U single point, 18 runs (spin-polarised): from 18 s (78 atoms, 4 k-points) to 76 s (130 atoms, 4 k-points) on 16 vCPUs, summing to 11 min.", "PBEsol+U single point, 2 runs (26 atoms, spin-polarised): 11 s (36 k-points) and 31 s (128 k-points) on 4 vCPUs (AMD EPYC 9R45).", "PBEsol+U relaxation (26 atoms, 36 k-points, spin-polarised, 6 steps): 34 s on 4 vCPUs (Intel Xeon 6975P-C).", "PBEsol+U single point with band energies, 3 runs (26 atoms, 128 k-points, spin-polarised): from 47 s (bands at 20 k-points) to 2.1 min (bands at 61 k-points) on 4 vCPUs (Intel Xeon), summing to 4.8 min.", "PBEsol+U DFPT permittivity and Born charges with their ground state (26 atoms, 36 k-points, 192-point k-mesh for the field's response in a reduced basis, spin-polarised): 2.7 min on 32 vCPUs (AMD EPYC).", "phono3py and FourPhonon, phonon Boltzmann transport with three-phonon scattering and randomly sampled four-phonon processes, after a fit of force constants to given forces (26 atoms, 210 three-phonon q-points): 6.6 min on 16 vCPUs (AMD EPYC).", "Together these used 13 vCPU-hours and 16 s of an H100."]}}